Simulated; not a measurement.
{"formula": "Zn3As2", "space_group": "P4_2/nmc", "property": "electric field gradients and quadrupole couplings", "method": {"name": "r²SCAN", "program": "dft", "known_error": "In our tests on 74 crystals, 83 quadrupole couplings of various elements lay typically 10% from the measured ones, and within 25% four times in five, though small ones can be far off."}, "notes": ["The gradients are for atoms at rest. Vzz is the tensor's principal value of largest size. A coupling is the size of eQVzz/h, for the isotope's tabulated quadrupole moment Q (Stone, IAEA, INDC(NDS)-0833, 2021). A site's number counts its element's sites in the structure's order."], "caution": "Some of these results are doubtful; see the notes after them.", "structure": {"origin_choice": 2, "cell": {"a": 8.32, "c": 11.728}, "sites": [["Zn", "8g", 0.25, 0.0305, 0.1365], ["Zn", "8g", 0.25, 0.5024, 0.3948], ["Zn", "8g", 0.25, 0.5292, 0.8611], ["As", "4c", 0.75, 0.25, 0.0012], ["As", "4d", 0.25, 0.25, 0.4963], ["As", "8f", 0.0015, 0.9985, 0.25]], "relaxed_in": "r²SCAN", "starting_structure": "a calculated one from the Open Quantum Materials Database"}, "values": {"sites": {"Zn1": {"Vzz_1e21_V_per_m2": 7.99, "asymmetry": 0.13, "isotope": "67Zn", "quadrupole_coupling_size_MHz": 23.6, "highest_NQR_line_MHz": 7.04}, "Zn2": {"Vzz_1e21_V_per_m2": -7.33, "asymmetry": 0.5, "isotope": "67Zn", "quadrupole_coupling_size_MHz": 21.6, "highest_NQR_line_MHz": 6.21}, "Zn3": {"Vzz_1e21_V_per_m2": 6.45, "asymmetry": 0.16, "isotope": "67Zn", "quadrupole_coupling_size_MHz": 19.0, "highest_NQR_line_MHz": 5.68}, "As1": {"Vzz_1e21_V_per_m2": -4.44, "asymmetry": 0.34, "Vzz_axis": "at right angles to c", "isotope": "75As", "quadrupole_coupling_size_MHz": 33.4, "highest_NQR_line_MHz": 17.0}, "As2": {"Vzz_1e21_V_per_m2": -3.64, "asymmetry": 0.76, "Vzz_axis": "at right angles to c", "isotope": "75As", "quadrupole_coupling_size_MHz": 27.3, "highest_NQR_line_MHz": 14.9}, "As3": {"Vzz_1e21_V_per_m2": -2.98, "asymmetry": 0.94, "Vzz_axis": "at 32° to its shortest bond (to Zn)", "isotope": "75As", "quadrupole_coupling_size_MHz": 22.4, "highest_NQR_line_MHz": 12.8}}}, "ground_state": {"method": "r²SCAN", "program": "dft", "energy_above_hull_meV_per_atom": 0, "magnetic_order": "none"}, "notes_on_the_results": {"notes": ["By Löwdin's projections, As1's p orbital along the axis of Vzz holds 1.55 electrons, and the two across it 1.56 each on average; As2's p orbital along the axis of Vzz holds 1.55 electrons, and the two across it 1.57 each on average; As3's p orbital along the axis of Vzz holds 1.56 electrons, and the two across it 1.57 each on average. These counts move charge from anions to cations, so they compare only between sites with like neighbours, and to about 0.03 electron. In our tests an imbalance of under 0.2 electron followed the gradient poorly.", "Where the asymmetry is near 1, Vzz's sign and axis say little.", "The remaining notes are on the crystal's structure and ground state.", "In r²SCAN, a gap as narrow as this crystal's is often half the real one, or less."]}, "run_times": {"this_property": ["r²SCAN single point with electric field gradients (40 atoms, 64 k-points): 25 s on 16 vCPUs (AMD EPYC).", "r²SCAN single point (40 atoms, 64 k-points): 80 s on 16 vCPUs (Intel Xeon).", "Together these used 28 vCPU-minutes."]}}